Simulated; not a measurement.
{"formula": "Ti7O13", "space_group": "P-1", "property": "surface energy and band edges", "of": {"face": "(1 2 0)", "terminations": ["O, with half a plane of O at 0.35 Å, O at 0.58 Å and O at 0.87 Å beneath it as cut", "O, with half a plane of O at 0.35 Å, O at 0.58 Å and O at 0.87 Å beneath it as cut"]}, "method": {"name": "r²SCAN+U (U = 1.4 eV on Ti) on a slab", "program": "dft"}, "notes": ["The cut isn't flat, but goes round some atoms.", "The cut breaks 12.6 Ti–O (1.85 to 2.18 Å) bonds per nm², for the two new faces together.", "The slab's two sides end in the same planes, but their atoms may lie differently, so its energy and stress are their means, and any pair of numbers has one for each.", "In the slab, the orbitals that have a U started from the crystal's own filling. The free atoms were slightly shaken. The outer ions' other fillings weren't searched, and one may lie lower.", "The slab is bare and stoichiometric. A learned potential (PET-OMat) chose its cut and starting positions, from which r²SCAN+U relaxed it.", "The remaining notes are on the crystal's structure and ground state.", "r²SCAN+U can choose the wrong magnetic order, or give one to a crystal that really has none.", "A U can give moments to a compound with one d electron that really has none, as it does the metal SrVO₃, and VO₂, whose ions really pair."], "caution": "Some of these results are doubtful; see the notes after them.", "structure": {"cell": {"a": 5.585, "b": 7.147, "c": 11.329, "alpha": 83.6, "beta": 89.39, "gamma": 71.47}, "sites": [["Ti", "1a", 0, 0, 0], ["Ti", "1c", 0, 0.5, 0], ["Ti", "2i", 0.2062, 0.2871, 0.5573], ["Ti", "2i", 0.2132, 0.7857, 0.5538], ["Ti", "2i", 0.2093, 0.4919, 0.2948], ["Ti", "2i", 0.215, 0.9963, 0.292], ["Ti", "2i", 0.3903, 0.2597, 0.8536], ["Ti", "2i", 0.3901, 0.7609, 0.8574], ["O", "2i", 0.0406, 0.4186, 0.8274], ["O", "2i", 0.0467, 0.5775, 0.5909], ["O", "2i", 0.1184, 0.7256, 0.9442], ["O", "2i", 0.132, 0.7357, 0.3773], ["O", "2i", 0.149, 0.8675, 0.7053], ["O", "2i", 0.2031, 0.0416, 0.4697], ["O", "2i", 0.2419, 0.9046, 0.1419], ["O", "2i", 0.291, 0.0273, 0.8944], ["O", "2i", 0.3153, 0.217, 0.2487], ["O", "2i", 0.3725, 0.3261, 0.011], ["O", "2i", 0.4372, 0.1844, 0.6858], ["O", "2i", 0.4529, 0.3464, 0.44], ["O", "2i", 0.5082, 0.4955, 0.7954]], "relaxed_in": "r²SCAN+U (U = 1.4 eV on Ti)", "starting_structure": "a measured one from the Crystallography Open Database", "slab": {"atoms": 160, "thickness_A": 13.5, "surface_cell": {"a": 11.19, "b": 11.33, "gamma": 86.5}}}, "values": {"mean_surface_energy_J_per_m2": null, "ionisation_energy_eV": null, "electron_affinity_eV": null}, "ground_state": {"method": "r²SCAN+U", "program": "dft", "energy_above_hull_meV_per_atom": 3, "magnetic_order": "ferrimagnetic", "kind_of_order_is_decided_in_this_method": false}, "notes_on_the_results": {"notes": ["The slab, or the cell that it's set against, may not have kept the crystal's state of spins and orbitals. So its figures are unreliable, and none is given as a value.", "The remaining notes are on the crystal's structure and ground state.", "The magnetic order is undecided, since the lowest states are too close to rank with confidence."], "on_the_method": {"known_error": "None applies, since it gives no value."}}, "run_times": {"this_property": ["The learned potential PET-OMat, first guess at the structure, which DFT may not use (40 atoms): 14 s on 4 vCPUs (AMD EPYC).", "The learned potential PET-OMat, screening and relaxations of candidate slabs, 6 runs: from 10 s (at most 96 atoms) to 8.1 min (at most 200 atoms, 11 faces) on 16 vCPUs (AMD EPYC), summing to 21 min.", "r²SCAN+U relaxation in a fixed cell, 4 runs (spin-polarised): from 4.3 min (40 atoms, 96 k-points, 8 steps) to 31 min (160 atoms, 4 k-points, cell with vacuum, 14 steps) on 16 vCPUs (AMD EPYC), summing to 62 min.", "r²SCAN+U relaxation in a fixed cell (160 atoms, 8 k-points, spin-polarised, cell with vacuum, 14 steps): 25 min on 32 vCPUs (AMD EPYC).", "r²SCAN+U single point, 5 runs (spin-polarised): from 97 s (40 atoms, 96 k-points) to 7.3 min (160 atoms, 9 k-points, cell with vacuum) on 16 vCPUs (AMD EPYC), summing to 23 min.", "r²SCAN+U single point, with its SCF unconverged, 2 runs (200 atoms, 12 k-points, spin-polarised, cell with vacuum): 3.6 to 5.9 h each on 32 vCPUs (Intel Xeon).", "r²SCAN+U single point, out of memory (200 atoms, 12 k-points, spin-polarised, cell with vacuum): 42 s on 32 vCPUs (Intel Xeon).", "r²SCAN+U single point with band energies, 2 runs (40 atoms, bands at 1 k-point, spin-polarised): 27 s (18 k-points) and 55 s (48 k-points) on 16 vCPUs (AMD EPYC).", "HSE06 single point with band energies (40 atoms, 18 k-points, bands at 5 k-points, spin-polarised): 4.0 min on 16 vCPUs (AMD EPYC).", "Together these used 346 vCPU-hours.", "These runs were for 4 cuts of its faces together."]}}